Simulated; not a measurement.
{"formula": "ZrP", "space_group": "P6_3/mmc", "property": "core-level shift in X-ray photoemission", "of": {"line": "P 2p", "reference": "CoP, in space group 62"}, "method": {"name": "r²SCAN without spin–orbit coupling, with a core electron lifted to the Fermi level on one atom in a supercell of 72 atoms, and the valence electrons relaxed (ΔSCF). Our own script subtracts the reference crystal's result", "program": "VASP 6.6.1", "known_error": "In our tests on 43 lines of metals it missed the measured shifts by 0.3 eV on average, and Pd's and Pt's in intermetallics were about 0.6 too high."}, "notes": ["The sites of P are numbered as the structure lists them, and a value without a site is the mean over its atoms.", "A positive shift is a higher binding energy than the reference's. The initial-state part is from the level's depth in the ground state, and the screening part is positive where the hole is screened less well than in the reference. Satellites, vibrations and surfaces are left out.", "The level's depth is from the crystal's own cell, and the screening part from two runs of the supercell with the same settings, with the hole and without. There the hole's atom is a species of its own, and the others may have softer PAW files.", "The reference was calculated at its measured structure."], "caution": "The crystal's structure or ground state is in some doubt; see the notes after the results.", "structure": {"cell": {"a": 3.71, "c": 12.558}, "sites": [["Zr", "4f", "1/3", "2/3", 0.616], ["P", "2a", 0, 0, 0], ["P", "2c", "1/3", "2/3", 0.25]], "relaxed_in": "r²SCAN", "starting_structure": "a calculated one from the Materials Project"}, "values": {"binding_energy_from_the_fermi_level_eV": 128.14, "binding_energy_shift_eV": -1.36, "initial_state_part_eV": -1.6, "screening_part_eV": 0.24, "binding_energy_from_the_fermi_level_by_site_eV": {"P1": 128.29, "P2": 127.98}, "binding_energy_shift_by_site_eV": {"P1": -1.21, "P2": -1.52}, "initial_state_part_by_site_eV": {"P1": -1.52, "P2": -1.69}, "screening_part_by_site_eV": {"P1": 0.31, "P2": 0.17}, "counted_from": "the Fermi level", "reference_counted_from": "the Fermi level"}, "ground_state": {"method": "r²SCAN", "program": "our DFT code", "energy_above_hull_meV_per_atom": 0, "magnetic_order": "none"}, "notes_on_the_results": {"notes": ["The remaining notes are on the crystal's structure and ground state.", "Learned potentials relaxed some other structures of this formula and put them higher, and DFT didn't calculate them, so one may still be lower."]}, "run_times": {"this_property": ["VASP, r²SCAN ground state with its core levels, 2 runs (8 atoms): 61 s (676 k-points) and 2.0 min (924 k-points) on 16 vCPUs (AMD EPYC).", "VASP, r²SCAN ΔSCF core-level binding energy from a ground state and a core-hole run, 3 runs (3×3×3 k-mesh): from 13 min (72 atoms) to 20 min (64 atoms) on 16 vCPUs, summing to 49 min.", "Together these used 14 vCPU-hours.", "Its runs, timed or not, include those on its reference."]}}